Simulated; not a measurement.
{"formula": "RbSc5Te8", "space_group": "C2/m", "property": "large polarons", "method": {"name": "r²SCAN+rVV10, by Fröhlich's model and Feynman's solution of it, from the band masses, the Born charges and the vibrations at Γ, with the response to a field in r²SCAN", "program": "dft", "known_error": "In our tests on six simple semiconductors and halides, the electrons' coupling lay within 20% of the value that follows from measurements in five (listed by Devreese, arXiv:cond-mat/0004497) and was half of it in CuCl (whose measured phonon we took from memory), and holes, edges of d or f bands and compounds of Pb, Bi or Po weren't tested."}, "notes": ["Spin–orbit coupling is left out. Where an edge is made of the levels of Te, other than s levels, it can change that carrier's mass severalfold, and the other values change with the mass.", "Masses are in electron masses, at the polar phonons' energy from each band edge, and α is the Fröhlich coupling. The model leaves out short-range forces, which can trap a carrier whatever its α.", "Here k is in the reciprocal vectors of the cell that is given.", "The remaining notes are on the crystal's structure and ground state.", "Without spin–orbit coupling, a narrow gap in r²SCAN+rVV10 of a compound of Sb, Te, Hg or Tl can be too wide as well as too narrow.", "With spin–orbit coupling a gap in r²SCAN+rVV10 is usually too narrow, so it needn't be nearer the real one than the gap without."], "caution": "Some of these results are doubtful; see the notes after them.", "values": {"electron_frohlich_coupling": null, "electron_polaron_binding_meV": null, "electron_polaron_mass_m_e": null, "hole_frohlich_coupling": 0.803, "hole_polaron_binding_meV": 17, "hole_polaron_mass_m_e": 0.31, "mean_longitudinal_polar_phonon_meV": 22}, "structure": {"cell": {"a": 21.342, "b": 4.149, "c": 10.239, "beta": 104.3}, "sites": [["Rb", "2a", 0, 0, 0], ["Sc", "2d", 0, 0.5, 0.5], ["Sc", "4i", 0.1557, 0, 0.4766], ["Sc", "4i", 0.2052, 0, 0.845], ["Te", "4i", 0.0749, 0, 0.6659], ["Te", "4i", 0.2623, 0, 0.3415], ["Te", "4i", 0.3361, 0, 0.0015], ["Te", "4i", 0.4156, 0, 0.6865]], "relaxed_in": "r²SCAN+rVV10", "starting_structure": "a calculated one from the Materials Project"}, "ground_state": {"method": "r²SCAN+rVV10", "program": "dft", "energy_above_hull_meV_per_atom": 0, "magnetic_order": "none"}, "notes_on_the_results": {"notes": ["ε∞ is 9.51 and ε₀ is 19.2, and 1/ε∞ − 1/ε₀, as a mean over directions, is 0.0531. The longitudinal polar modes that screen most lie between 6 and 32 meV. One mean stands for them only roughly.", "Electrons, at the zone-boundary point k = (0.5, 0.5, −0.5): the conductivity mass is 0.67, and α uses ⟨√m⟩² = 0.78. Summed over the polar modes, α is 1.22, and with a mean phonon of 22 meV the length √(ħ/2mω) is 15.0 Å. The polaron is bound by 27.2 meV, and its mass is 0.88. With the band's anisotropy, the coupling is taken to add to the polaron's mass as α = 1.47 would in a round band. By direction and band, the masses run from about 0.33 to 1.5 or more, so one mass stands for them only roughly. None of these numbers for the electrons counts as a value, since in r²SCAN+rVV10 another valley at the zone-boundary point k = (1, 0, 0), or a flat stretch of the band, lies within 0.05 eV of their edge, and the model leaves that out.", "Holes, at Γ: the conductivity mass is 0.26, and α uses ⟨√m⟩² = 0.31. Summed over the polar modes, α is 0.80, and with a mean phonon of 21 meV the length √(ħ/2mω) is 24.0 Å. The polaron is bound by 17.2 meV, and its mass is 0.31. With the band's anisotropy, the coupling is taken to add to the polaron's mass as α = 0.96 would in a round band. By direction and band, the masses run from about 0.13 to 0.94 or more, so one mass stands for them only roughly. Another valley at the zone-boundary point k = (0, 0, 0.5), 0.09 eV further from the gap, is left out.", "With so narrow a calculated gap, ε∞ and a light band's mass can be far off, and the polarons' values with them."]}, "run_times": {"this_property": ["r²SCAN+rVV10 finite-difference Γ-point phonons with their ground state (14 atoms, 108 k-points): 9.5 min on 16 vCPUs (Intel Xeon).", "r²SCAN DFPT permittivity and Born charges with their ground state (14 atoms, 108 k-points, 192-point k-mesh for the density and further k-points of its own for the field's response): 4.5 min on 16 vCPUs (Intel Xeon).", "r²SCAN+rVV10 single point with band energies, 7 runs (14 atoms, 60 k-points): from 10 s (bands at 5 k-points) to 49 s (bands at 189 k-points) on 16 vCPUs (Intel Xeon), summing to 2.5 min.", "Together these used 4.4 vCPU-hours."]}}